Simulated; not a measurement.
{"formula": "Sr3TeS2", "space_group": "Immm", "property": "electric field gradients and quadrupole couplings", "method": {"name": "r²SCAN+rVV10", "program": "dft", "known_error": "In our tests on 74 crystals, 83 quadrupole couplings of various elements lay typically 10% from the measured ones, and within 25% four times in five, though small ones can be far off."}, "notes": ["The gradients are for atoms at rest. Vzz is the tensor's principal value of largest size. A coupling is the size of eQVzz/h, for the isotope's tabulated quadrupole moment Q (Stone, IAEA, INDC(NDS)-0833, 2021). A site's number counts its element's sites in the structure's order.", "Spin–orbit coupling is left out, which can move the gradients at and beside Te. In our tests it moved some heavy elements' by next to nothing, and Bi's in Bi₂Se₃ by over half.", "The remaining notes are on the crystal's structure and ground state.", "The gap in r²SCAN+rVV10 is typically 20 to 30% too narrow, by our tests.", "With spin–orbit coupling a gap in r²SCAN+rVV10 is usually too narrow, so it needn't be nearer the real one than the gap without."], "structure": {"cell": {"a": 4.384, "b": 6.296, "c": 13.246}, "sites": [["Sr", "2a", 0, 0, 0], ["Sr", "4i", 0, 0, 0.3176], ["Te", "2d", 0.5, 0, 0.5], ["S", "4j", 0.5, 0, 0.165]], "relaxed_in": "r²SCAN+rVV10", "starting_structure": "a calculated one from the Alexandria database"}, "values": {"sites": {"Sr1": {"Vzz_1e21_V_per_m2": -2.56, "asymmetry": 0.19, "isotope": "87Sr", "quadrupole_coupling_size_MHz": 18.9, "highest_NQR_line_MHz": 3.14}, "Sr2": {"Vzz_1e21_V_per_m2": 2.71, "asymmetry": 0.13, "isotope": "87Sr", "quadrupole_coupling_size_MHz": 20.0, "highest_NQR_line_MHz": 3.32}, "Te": {"Vzz_1e21_V_per_m2": 4.58, "asymmetry": 0.04}, "S": {"Vzz_1e21_V_per_m2": 0.91, "asymmetry": 0.66, "Vzz_axis": "along b (towards a neighbouring Sr)", "isotope": "33S", "quadrupole_coupling_size_MHz": 1.52, "highest_NQR_line_MHz": 0.813}}}, "ground_state": {"method": "r²SCAN+rVV10", "program": "dft", "energy_above_hull_meV_per_atom": 55, "magnetic_order": "none"}, "notes_on_the_results": {"notes": ["By Löwdin's projections, S's p orbital along the axis of Vzz holds 1.61 electrons, and the two across it 1.62 each on average. These counts move charge from anions to cations, so they compare only between sites with like neighbours, and to about 0.03 electron. In our tests an imbalance of under 0.2 electron followed the gradient poorly."]}, "run_times": {"this_property": ["r²SCAN+rVV10 single point with electric field gradients (6 atoms, 192 k-points): 13 s on 4 vCPUs (AMD EPYC).", "r²SCAN+rVV10 single point (6 atoms, 192 k-points): 15 s on 4 vCPUs (AMD EPYC).", "Together these used 1.9 vCPU-minutes."]}}